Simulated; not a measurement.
{"formula": "Tl3TbBi2Se6", "space_group": "C2/m", "property": "band gap", "method": {"name": "HSE06, without phonons or spin–orbit coupling", "program": "Our DFT code (and our DFT code for the ground state's spin–orbit coupling)", "known_error": "We have no test on a narrow gap among heavy atoms with 4f electrons in the core, and in our tests on 56 compounds of Tl, Pb or Bi, HSE06 without spin–orbit coupling missed the measured gap by 0.5 eV on average, and was usually too wide."}, "notes": ["Real 4f levels can lie within the gap, and absorb light below it.", "Coordinates of k are in the reciprocal axes of the conventional cell.", "The remaining notes are on the crystal's structure and ground state.", "Tb is calculated as trivalent, with its 4f electrons held in the core, so their moment and levels are left out. Its PAW file is pslibrary's, regenerated with an added f projector that was set by agreement with VASP.", "The ground state's two gaps alone don't show whether spin–orbit coupling has inverted the bands."], "caution": "Some of these results are doubtful; see the notes after them.", "values": {"band_gap_eV": 1.2, "gap_type": "indirect", "valence_top_at": "zone-boundary point k = (0, 0, 0.5)", "conduction_bottom_at": "zone-boundary point k = (0, 1, 0)", "least_direct_gap_eV": 1.62, "least_direct_gap_at": "zone-boundary point k = (0, 1, 0)", "band_gap_with_spin_orbit_eV": null}, "structure": {"cell": {"a": 7.31, "b": 12.659, "c": 7.971, "beta": 107.8}, "sites": [["Tl", "2a", 0, 0, 0], ["Tl", "4g", 0, 0.3328, 0], ["Tb", "2d", 0, 0.5, 0.5], ["Bi", "4h", 0, 0.1665, 0.5], ["Se", "4i", 0.2442, 0, 0.7135], ["Se", "8j", 0.2348, 0.3365, 0.7138]], "relaxed_in": "r²SCAN+rVV10", "starting_structure": "a calculated one from the Alexandria database"}, "ground_state": {"method": "r²SCAN+rVV10", "program": "Our DFT code, and our DFT code for spin–orbit coupling", "energy_above_hull_meV_per_atom": 3, "band_gap_eV": 0.97, "band_gap_with_spin_orbit_eV": 0.55, "magnetic_order_without_4f_moments": "none"}, "notes_on_the_results": {"notes": ["The gap with spin–orbit coupling isn't calculated in HSE06, since the build that ran it can't add the coupling with 4f electrons in the core. The change that the coupling makes in the ground state's gap can't stand in for HSE06's, since that gap is closed or may be inverted.", "Spin–orbit coupling, which is left out, may narrow this gap, or close or invert one so narrow.", "The remaining notes are on the crystal's structure and ground state.", "The earlier builds can't add it with PAW files that hold 4f electrons in the core. The two runs' gaps are 0.55 eV with the coupling and 0.96 eV without it."]}, "run_times": {"this_property": ["Our DFT code, HSE06 single point with band energies (12 atoms, 45 k-points, bands at 6 k-points): 4.5 min on 16 vCPUs (Intel Xeon)."]}}